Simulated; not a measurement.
{"formula": "SrNi2P3", "space_group": "P2_1/c", "property": "spin–orbit splittings at the band edges", "method": {"name": "r²SCAN with spin–orbit coupling", "program": "dft", "known_error": "In our tests on 11 semiconductors with no atom heavier than tellurium, r²SCAN's split-off energies were typically 5% under the measured ones (in Carrier and Wei, arXiv:cond-mat/0403409), while its gaps are usually too narrow, and its spin splittings have had only one test against measurement (Sakano et al., arXiv:1205.3005)."}, "notes": ["The bands, and so the gap, were made self-consistent with spin–orbit coupling, with no atom moved.", "The crystal has an inversion, which with time reversal keeps every level twofold, so no band's spins are split.", "Coordinates of k are in the reciprocal axes of the conventional cell."], "caution": "The crystal's structure or ground state is in some doubt; see the notes after the results.", "structure": {"cell": {"a": 8.059, "b": 5.467, "c": 10.714, "beta": 107.16}, "sites": [["Sr", "4e", 0.2438, 0.055, 0.3508], ["Ni", "2a", 0, 0, 0], ["Ni", "2b", 0.5, 0, 0], ["Ni", "4e", 0.3366, 0.5272, 0.1645], ["P", "4e", 0.0787, 0.1262, 0.5746], ["P", "4e", 0.2726, 0.6146, 0.5733], ["P", "4e", 0.4592, 0.1745, 0.1724]], "relaxed_in": "r²SCAN", "starting_structure": "a guess, made by putting other elements into a known structure and scaling its cell"}, "values": {"r²SCAN_gap_without_the_coupling_eV": 0.08, "r²SCAN_gap_with_the_coupling_eV": 0.07, "valence_top_at": "zone-boundary point k = (0, 0.5, 0.5)", "conduction_bottom_at": "near k = (0.5, 0.34, 0)", "valence_spin_splitting_meV": 0, "valence_spin_splitting_coefficient_α_eV_Å": 0, "conduction_spin_splitting_meV": 0, "conduction_spin_splitting_coefficient_α_eV_Å": 0}, "ground_state": {"method": "r²SCAN", "program": "dft", "energy_above_hull_meV_per_atom": 42, "magnetic_order": "none"}, "notes_on_the_results": {"notes": ["Without the coupling, neither edge is a threefold level that lies clear of the other bands, so no split-off energy is given.", "The remaining notes are on the crystal's structure and ground state.", "In r²SCAN, a gap as narrow as this crystal's is often half the real one, or less."]}, "run_times": {"this_property": ["r²SCAN+SOC single point with band energies (24 atoms, 36 k-points, with a search for the band edges over many further k-points): 40 s on 16 vCPUs (Intel Xeon)."]}}